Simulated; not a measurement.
{"formula": "CaCr2O7", "space_group": "P2_1", "property": "band gap", "method": {"name": "HSE06, without phonons or spin–orbit coupling, but for the values that name the coupling", "program": "dft", "known_error": "We have no test on chromates, and in our tests on 35 oxides of other early transition metals with wide gaps, HSE06 lay 1.0 eV above the measured edge of absorption on average."}, "notes": ["The chromate ion also absorbs light below this gap, by an excitation within the ion, so the gap is no edge of absorption.", "Coordinates of k are in the reciprocal axes of the conventional cell."], "structure": {"cell": {"a": 6.745, "b": 7.249, "c": 7.215, "beta": 104.95}, "sites": [["Ca", "2a", 0.1295, 0, 0.0324], ["Cr", "2a", 0.2485, 0.9132, 0.571], ["Cr", "2a", 0.3527, 0.4981, 0.0871], ["O", "2a", 0.1093, 0.9855, 0.7079], ["O", "2a", 0.1745, -0.0011, 0.357], ["O", "2a", 0.198, 0.3215, 0.0368], ["O", "2a", 0.2018, 0.6773, 0.0515], ["O", "2a", 0.2496, 0.6967, 0.5658], ["O", "2a", 0.494, 0.4908, 0.32], ["O", "2a", 0.4921, 0.0022, 0.0467]], "relaxed_in": "r²SCAN", "starting_structure": "a calculated one from the Alexandria database"}, "values": {"band_gap_eV": 3.72, "gap_type": "indirect, but nearly direct", "valence_top_at": "Γ", "conduction_bottom_at": "zone-boundary point k = (0.5, 0, 0)", "least_direct_gap_eV": 3.73, "least_direct_gap_at": "zone-boundary point k = (0.5, 0, 0)", "band_gap_with_spin_orbit_eV": 3.72}, "ground_state": {"method": "r²SCAN", "program": "dft", "energy_above_hull_meV_per_atom": 41, "band_gap_eV": 2.53, "magnetic_order": "none"}, "notes_on_the_results": {"notes": ["Spin–orbit coupling doesn't change the gap in r²SCAN on this structure, and so is taken not to change HSE06's."]}, "run_times": {"this_property": ["HSE06 single point with band energies (20 atoms, 30 k-points, bands at 7 k-points): 43 s on 16 vCPUs (AMD EPYC).", "r²SCAN+SOC single point with band energies (20 atoms, 30 k-points, with a search for the band edges over many further k-points): 1.8 min on 16 vCPUs (AMD EPYC).", "Together these used 40 vCPU-minutes.", "Of these, the runs added for a study of the band edges with spin–orbit coupling (methods run: r²SCAN+SOC) used 28 vCPU-minutes.", "A calculation may also rest on runs that weren't added for it."]}}